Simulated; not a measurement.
{"formula": "Rb2Ba2UO6", "space_group": "C2/m", "property": "refractive index and optical absorption", "method": {"name": "r²SCAN with spin–orbit coupling, by independent particles, with the shift that would give HSE06's gap without the coupling, and without excitons, local fields or phonons", "program": "dft", "known_error": "In our tests it missed 15 measured gaps of compounds of Tl, Pb or Bi by 0.4 eV on average, mostly too low, and eight refractive indices were 4% too high."}, "notes": ["Each transition is smeared by 0.1 eV, which limits how well an onset is placed.", "The remaining notes are on the crystal's structure and ground state.", "Where empty 5f levels set the gap, that in r²SCAN can be far narrower than a hybrid functional's, and we haven't tested it against measurement.", "With spin–orbit coupling a gap in r²SCAN is usually too narrow, so it needn't be nearer the real one than the gap without."], "caution": "Some of these results are doubtful; see the notes after them.", "values": {"refractive_index_at_long_wavelengths": 1.76, "electronic_permittivity": 3.1, "refractive_index_at_589_nm": 1.79, "refractive_index_at_589_nm_by_polarisation": {"perpendicular to the ab plane": 1.74, "along a": 1.81, "along b": 1.83}, "birefringence_at_long_wavelengths": 0.088, "birefringence_at_589_nm": 0.097, "abbe_number": 34, "onset_of_direct_absorption_at_1_per_μm_eV": 4.35, "onset_above_band_gap_eV": 0.53, "onset_of_direct_absorption_at_10_per_μm_eV": 5.31, "direct_absorption_at_589_nm_per_μm": 0, "efficiency_of_an_ideal_solar_cell_0.5_μm_thick_by_direct_absorption_percent": 0.0}, "structure": {"cell": {"a": 6.713, "b": 11.151, "c": 6.854, "beta": 107.07}, "sites": [["Rb", "4g", 0, 0.1655, 0], ["Ba", "4h", 0, 0.3383, 0.5], ["U", "2c", 0, 0, 0.5], ["O", "4i", 0.2005, 0, 0.3177], ["O", "8j", 0.1838, 0.14, 0.6693]], "relaxed_in": "r²SCAN", "starting_structure": "a calculated one from the Alexandria database"}, "ground_state": {"method": "r²SCAN", "program": "dft", "energy_above_hull_meV_per_atom": 28, "magnetic_order": "none"}, "notes_on_the_results": {"notes": ["Every transition is moved up by 1.60 eV, which without the coupling would make the least direct gap 4.13 eV, as in HSE06. The coupling narrows r²SCAN's least direct gap by 0.30 eV, to 2.22 eV, which the shift makes 3.83 eV. It narrows r²SCAN's band gap by 0.30 eV, and the same change turns the 4.13 eV in HSE06 into 3.83 eV.", "Direct absorption that is under 1 per μm, but can still matter in a thick piece, begins at the least direct gap of 3.83 eV.", "Some polarisation reaches 1 per μm at 4.33 eV, and at 4.54 eV all of them do, a spread of 0.21 eV. The first polarisation lies along b and the last at 8° from c, 90° apart.", "Up to 11 eV, the mean ε₂, smoothed by 0.1 eV, has peaks of 2.3 at 5.6 eV, 2.1 at 6.7 eV, 3.9 at 7.7 eV and 2.8 at 8.8 eV.", "Without the coupling, by the same functional and shift, absorption would reach 1 per μm at 4.94 eV, which is 0.81 eV above its band gap of 4.13 eV; the spread between polarisations would be 0.32 eV; the index at 589 nm would be 1.80; the Abbe number would be 34.4; a film's efficiency would be 0.0%.", "With an empty 5f shell, the real absorption can begin far under HSE06's gap. UO₃'s begins about 1 eV under it (Wei et al., Chem. Sci. 16, 6744, 2025), and uranyl salts absorb from 2.5 eV (Skrodzki et al., Sci. Rep. 8, 11629, 2018), though our HSE06 gives UO₂F₂ a gap of 5.0 eV. r²SCAN misplaces the f levels of uranium, so the transitions from or to them are unreliable."]}, "run_times": {"this_property": ["r²SCAN single point (11 atoms, 36 k-points): 15 s on 4 vCPUs (Intel Xeon).", "HSE06 single point with band energies (11 atoms, 36 k-points, bands at 4 k-points): 74 s on 16 vCPUs (Intel Xeon).", "r²SCAN+SOC single point with band energies (11 atoms, 36 k-points, with a search for the band edges over many further k-points): 8 s on 16 vCPUs (AMD EPYC).", "r²SCAN+SOC single point with independent-particle optics (11 atoms, 63 k-points, 1,701-point k-mesh for the optics, 138 empty bands): 36 min on 32 vCPUs (Intel Xeon).", "r²SCAN single point with independent-particle optics (11 atoms, 63 k-points, 1,701-point k-mesh for the optics, 113 bands): 1.9 min on 16 vCPUs (Intel Xeon).", "r²SCAN single point with independent-particle optics (11 atoms, 84 k-points, 113 bands, k·p interpolation between the k-points): 1.8 min on 4 vCPUs (Intel Xeon).", "Together these used 20 vCPU-hours."]}}